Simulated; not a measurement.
{"formula": "Zn2NF", "space_group": "Pna2_1", "property": "lattice thermal conductivity", "of": {"temperature_K": 600}, "method": {"name": "the phonons' Boltzmann equation with three-phonon, four-phonon and isotope scattering, and wave-like tunnelling between branches, on forces from r²SCAN", "program": "The DFT code, phono3py 4.13 and FourPhonon 1.3, with our own scripts for the force constants", "known_error": "In our tests near 300 K, some in PBEsol, crystals that were too anharmonic for this method or had imaginary modes came out at 0.3 to 4 times the measured value."}, "notes": ["The crystal is taken as perfectly ordered, and any mixing of its elements on one kind of site, as in a solid solution, would usually lower the conductivity, and greatly if their masses differ widely.", "An element's sites are numbered in the order in which the structure lists them.", "Wavevectors q are in the reciprocal axes of the conventional cell.", "The remaining notes are on the crystal's structure and ground state.", "The gap in r²SCAN is typically 20 to 30% too narrow, by our tests."], "caution": "Some of these results are doubtful; see the notes after them.", "structure": {"cell": {"a": 5.866, "b": 7.356, "c": 6.004}, "sites": [["Zn", "4a", 0.0285, 0.0037, 0], ["Zn", "4a", 0.0877, 0.6522, 0.2461], ["N", "4a", 0.0846, 0.1242, 0.7369], ["F", "4a", 0.0782, 0.5373, 0.5702]], "relaxed_in": "r²SCAN", "starting_structure": "a guess, made by putting other elements into another crystal's structure, and relaxing or resizing it with learned potentials"}, "values": {"conductivity_W_per_m_K": null}, "ground_state": {"method": "r²SCAN", "program": "dft", "energy_above_hull_meV_per_atom": 8, "magnetic_order": "none"}, "notes_on_the_results": {"notes": ["The conductivity isn't settled, since at 600 K the calculated widths of its phonons are on average 26.5% of their frequencies, counting none as over 100%, and we trust this perturbation theory only up to 8%. Without four-phonon scattering, whose calculated rates are unsure once they are so high, the mean width would be 10.6%. The fitted force constants give no imaginary phonon.", "The solution itself came to 0.86 W/(m K), as a mean over directions. That and the figures below may be far off, and count as no values. In our tests, crystals that were too anharmonic mostly came out at 0.4 to 0.9 times their measured conductivities, but CuI at 4 times. The force constants were fitted to the forces in 86 randomly displaced supercells, with Born charges found by perturbation theory with r²SCAN.", "By direction, the solution came to 0.71 W/(m K) along a, 0.69 along b and 1.17 along c.", "The heat capacity is 2.40 MJ/(m³ K). In displacements as large as classical thermal motion's, the cubic forces are 28% of the harmonic ones. The strongest bonds set that figure, which says little of a loosely held atom. Over all the modes, most of which carry little heat, the phonons' widths are on average 26.5% of their frequencies, and would be 10.6% without four-phonon scattering. Four-phonon collisions make 41% of the scattering of those that carry the heat.", "Half of the heat is carried by phonons below 41 cm⁻¹, and nine tenths below 397, in a spectrum that reaches 804 and whose widest gap runs from 408 to 583. Half is carried by free paths of over 2.1 nm, in modes that hold 1.3% of the heat capacity. Half is carried by phonons that are faster than 2.0 km/s, and half by those that live longer than 0.92 ps. These medians follow whichever modes still carry the heat, so more scattering can raise them.", "By frequency, in steps of 100 cm⁻¹ from zero, the shares of the heat are 64, 7, 11, 8, 0, 0 and 6%, with 4% above 700. By branch, counted from the lowest at each wavevector, the first 6 carry 23, 24, 11, 2, 1 and 1%, and the other 42 together 38%.", "These are the 8 modes with the largest shares of the heat on this mesh of 441 wavevectors, each with its number of equivalent wavevectors, its frequency, speed and lifetime, and their joint share: branch 2 at q = (0, 0, 1/7), ×2, 20 cm⁻¹, 2.5 km/s, 17 ps, 4.1%; branch 1 at q = (0, 0, 1/7), ×2, 19 cm⁻¹, 2.5 km/s, 12 ps, 2.9%; branch 2 at q = (1/9, 0, 0), ×2, 15 cm⁻¹, 2.4 km/s, 15 ps, 2.4%; branch 1 at q = (0, 1/7, 1/7), ×4, 14 cm⁻¹, 1.8 km/s, 12 ps, 2.3%; branch 2 at q = (0, 1/7, 1/7), ×4, 24 cm⁻¹, 2.3 km/s, 7.2 ps, 2.2%; branch 3 at q = (0, 1/7, 0), ×2, 20 cm⁻¹, 3.0 km/s, 8.3 ps, 2.2%; branch 1 at q = (1/9, 1/7, 1/7), ×8, 19 cm⁻¹, 1.9 km/s, 5.7 ps, 2.1%; branch 1 at q = (0, 1/7, 0), ×2, 13 cm⁻¹, 1.9 km/s, 18 ps, 1.9%. The modes nearest Γ also stand for the longer waves that the mesh misses, so their shares, and those of the lowest frequencies, depend on the mesh. The four-phonon rates are sampled at random, so the lifetime and share of a mode that is scattered mostly that way can be far off.", "It would be 41% higher without four-phonon scattering, 1% higher with one isotope of each element, and the same by relaxation times. Tunnelling between modes gives 52% of it, or 0.44 W/(m K), which is left out of the shares of the heat above. Our own correction for the longest sound waves, which phono3py's mesh samples poorly, gives 7% of the conductivity. In grains of 100 nm, whose walls scatter every phonon, it is 0.82 W/(m K), or 95% as much. That includes 0.44 W/(m K) of tunnelling, which was calculated again with the walls' scattering added to the modes' widths. Of the heat in those grains, tunnelling aside, half is carried below 47 cm⁻¹ and nine tenths below 604, and the lowest three branches carry 55%. With tunnelling, the conductivity within such a grain is 0.69 W/(m K) along a, 0.67 along b and 1.12 along c. Tunnelling isn't calculated again for the mean values without four-phonon scattering and with one isotope of each element, but is held at 0.44 W/(m K).", "By the fitted force constants, the lowest optical mode at Γ is 42 cm⁻¹, with 74% of its kinetic energy on Zn (68% on Zn1) and 19% on F; and the lowest mode of the waves that double the cell, at q = (0, 1/2, 1/2), is 26 cm⁻¹, with 82% of its kinetic energy on Zn (49% on Zn2 and 32% on Zn1). Under 40 cm⁻¹ the fit can be off by tens of cm⁻¹, and can hide a weak instability. A mode can be low because its atoms are heavy, so these shares needn't show which atom is held most loosely.", "At 600 K its phonons are strongly damped. Heat then also shifts their frequencies, which is left out, and can change the value by a third or more.", "A separate calculation of its harmonic spectrum, by frozen waves, found no imaginary mode at its own wavevectors.", "The remaining notes are on the crystal's structure and ground state.", "The crystal lies 8 meV per atom above another structure of this formula, one from our own calculations in space group Pbam."]}, "run_times": {"this_property": ["Drawing of randomly displaced supercells: 2 s on 4 vCPUs (AMD EPYC).", "r²SCAN single point, 82 runs: from 6 s (64 atoms, 4 k-points) to 19 s (80 atoms, 6 k-points) on 16 vCPUs, summing to 15 min.", "r²SCAN single point, 8 runs: from 15 s (48 atoms, 4 k-points) to 23 s (80 atoms, 2 k-points) on 4 vCPUs (AMD EPYC), summing to 2.7 min.", "r²SCAN DFPT permittivity and Born charges with their ground state (16 atoms, 72 k-points, further k-points of its own for the field's response): 49 s on 16 vCPUs (AMD EPYC).", "phono3py and FourPhonon, phonon Boltzmann transport with three-phonon scattering and randomly sampled four-phonon processes, after a fit of force constants to given forces (16 atoms, 441 three-phonon q-points): 2.9 min on 16 vCPUs (AMD EPYC).", "Together these used 5.2 vCPU-hours."]}}